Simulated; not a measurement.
{"formula": "VCr3Al2C2", "space_group": "P3m1", "property": "electric field gradients and quadrupole couplings", "method": {"name": "r²SCAN", "program": "dft", "known_error": "In our tests on 74 crystals, none a known magnet or with a U, 83 quadrupole couplings lay typically 10% from the measured ones, but small ones can be far off, and in four salts with nearly degenerate d orbitals Fe's Mössbauer splittings were mostly 1.6 to 3 times too large."}, "notes": ["The gradients are for atoms at rest. Vzz is the tensor's principal value of largest size. A coupling is the size of eQVzz/h, for the isotope's tabulated quadrupole moment Q (Stone, IAEA, INDC(NDS)-0833, 2021). A site's number counts its element's sites in the structure's order.", "The gradients are those of the magnetic state, whose order, uneven filling of the orbitals or slight distortion can give a site a gradient or an asymmetry that the structure's symmetry forbids. Where it makes a site's atoms differ, the largest is given. An NQR line leaves out the hyperfine field of that order, which would split it.", "The remaining notes are on the crystal's structure and ground state.", "r²SCAN puts the magnetic metals Cr, Fe and Co too low in energy beside many of their compounds, so one that has been made can seem unstable, most of all where that element is among its competing phases.", "r²SCAN can give a metal moments that are too large, or that the real one lacks, and can choose the wrong order."], "caution": "Some of these results are doubtful; see the notes after them.", "values": {"sites": {"V": {"Vzz_1e21_V_per_m2": 1.86, "asymmetry": 0.33, "isotope": "51V", "quadrupole_coupling_size_MHz": 2.33, "highest_NQR_line_MHz": 0.495}, "Cr1": {"Vzz_1e21_V_per_m2": -0.57, "asymmetry": 0.62, "isotope": "53Cr", "quadrupole_coupling_size_MHz": 2.07, "highest_NQR_line_MHz": 1.1}, "Cr2": {"Vzz_1e21_V_per_m2": 0.73, "asymmetry": 0.84, "isotope": "53Cr", "quadrupole_coupling_size_MHz": 2.66, "highest_NQR_line_MHz": 1.48}, "Cr3": {"Vzz_1e21_V_per_m2": -1.56, "asymmetry": 0.36, "isotope": "53Cr", "quadrupole_coupling_size_MHz": 5.66, "highest_NQR_line_MHz": 2.89}, "Al1": {"Vzz_1e21_V_per_m2": -3.38, "asymmetry": 0.05, "Vzz_axis": "along c", "isotope": "27Al", "quadrupole_coupling_size_MHz": 12.0, "highest_NQR_line_MHz": 3.59}, "Al2": {"Vzz_1e21_V_per_m2": -3.29, "asymmetry": 0.03, "Vzz_axis": "along c", "isotope": "27Al", "quadrupole_coupling_size_MHz": 11.7, "highest_NQR_line_MHz": 3.5}, "C1": {"Vzz_1e21_V_per_m2": 0.46, "asymmetry": 0.49}, "C2": {"Vzz_1e21_V_per_m2": 0.25, "asymmetry": 0.26}}}, "structure": {"cell": {"a": 2.863, "c": 12.908}, "sites": [["V", "1a", 0, 0, 0], ["Cr", "1a", 0, 0, 0.3313], ["Cr", "1b", "1/3", "2/3", 0.5006], ["Cr", "1b", "1/3", "2/3", 0.8268], ["Al", "1a", 0, 0, 0.6627], ["Al", "1b", "1/3", "2/3", 0.1673], ["C", "1c", "2/3", "1/3", 0.4157], ["C", "1c", "2/3", "1/3", 0.9124]], "relaxed_in": "r²SCAN", "starting_structure": "a calculated one, made by putting other elements into a structure from the Materials Project or the Crystallography Open Database and relaxing it with the learned potential PET-OMat"}, "ground_state": {"method": "r²SCAN", "program": "dft", "energy_above_hull_meV_per_atom": 48, "magnetic_order": "antiferromagnetic"}, "notes_on_the_results": {"notes": ["By Löwdin's projections, Al1's p orbital along the axis of Vzz holds 0.95 electrons, and the two across it 0.67 each on average; Al2's p orbital along the axis of Vzz holds 0.97 electrons, and the two across it 0.69 each on average. These counts move charge from anions to cations, so they compare only between sites with like neighbours, and to about 0.03 electron. In our tests such counts followed large changes of a gradient, but not always those of about 10%.", "At V, Cr1, Cr2, Cr3, C1 and C2, a coarser mesh of k-points may change the gradient by up to a quarter, or by 0.04 × 10²¹ V/m² where it is small.", "Where the asymmetry is near 1, Vzz's sign and axis say little.", "The remaining notes are on the crystal's structure and ground state.", "In its magnetic order, a distortion strains the crystal by up to 0.3% and shifts atoms by up to 0.04 Å, which is averaged out in the structure that is given."]}, "run_times": {"this_property": ["r²SCAN single point with electric field gradients, 2 runs (16 atoms, spin-polarised): 79 s (480 k-points) and 2.4 min (1,296 k-points) on 16 vCPUs (AMD EPYC).", "r²SCAN single point (16 atoms, 648 k-points, spin-polarised): 2.1 min on 16 vCPUs (AMD EPYC).", "Together these used 94 vCPU-minutes."]}}